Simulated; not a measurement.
{"formula": "Ba2MgNbO6", "space_group": "Fm-3m", "property": "Bader charges", "method": {"name": "r²SCAN, with Bader's analysis of the density", "program": "our DFT code", "known_error": "In our tests on over 100 crystals, our DFT code's and VASP's mean charges of an element differed by 0.01 e in the median, and by about 0.3 e at most, in perchlorates, where our DFT code's match a calculation with all the electrons."}, "notes": ["A Bader charge is not an oxidation state: in a salt it's usually smaller, and in an alloy it also counts how the atoms share the space.", "Our own script averages the atoms' charges, and gives any maximum of the density on a bond between two like atoms of a non-metal or metalloid to those atoms.", "Electrons between the atoms, as in an electride, count as an atom's unless the density has a maximum there.", "The remaining notes are on the crystal's structure and ground state.", "r²SCAN can give a metal moments that are too large, or that the real one lacks, and can choose the wrong order."], "caution": "The crystal's structure or ground state is in some doubt; see the notes after the results.", "structure": {"cell": {"a": 8.198}, "sites": [["Ba", "8c", 0.25, 0.25, 0.25], ["Mg", "4a", 0, 0, 0], ["Nb", "4b", 0.5, 0.5, 0.5], ["O", "24e", 0.257, 0, 0]], "relaxed_in": "r²SCAN", "starting_structure": "a calculated one from the Alexandria database"}, "values": {"mean_charges_e": {"Ba": 1.59, "Mg": 1.76, "Nb": 2.82, "O": -1.29}, "mean_basin_volumes_Å3": {"Ba": 21.6, "Mg": 4.7, "Nb": 8.7, "O": 13.5}}, "ground_state": {"method": "r²SCAN", "program": "our DFT code", "energy_above_hull_meV_per_atom": 81, "magnetic_order": "ferromagnetic"}, "notes_on_the_results": {"notes": ["The remaining notes are on the crystal's structure and ground state.", "The crystal's carriers and moments are those of holes in its anions' p bands. A functional without exact exchange spreads such holes too far, and so can a hybrid on the same symmetric structure. A real crystal would probably trap them, on single anions or in bonds between two, and not be a magnetic metal."]}, "run_times": {"this_property": ["Our DFT code, r²SCAN single point with Bader charges (10 atoms, 9×9×9 k-mesh, spin-polarised): 23 s on 4 vCPUs (AMD EPYC)."]}}